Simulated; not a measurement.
{"formula": "EuAgBi", "space_group": "P6_3/mmc", "property": "magnetic ordering temperature, exchange couplings and magnons", "method": {"name": "r²SCAN+U (U = 5.4 eV on Eu) linear response, with a classical Monte Carlo", "program": "The DFT code and UppASD 6.0.2"}, "notes": ["These values belong to the calculated collinear order, which may well not be the real one, and another order would have others.", "The spins are turned slightly, with all the electrons free to relax, and the energy is mapped on E = −Σ J e·e over pairs of unit vectors, so a positive J favours parallel spins.", "The model leaves out anisotropy, which can hold a collinear order against a small gain.", "The Curie–Weiss temperature is much rougher than an ordering temperature, and can have the wrong sign where couplings compete.", "A coupling's neighbours are the number of such pairs that an atom of its first site has, on average.", "The values leave out spin–orbit coupling.", "The remaining notes are on the crystal's structure and ground state.", "A real form can lie above another if it is made at high pressure or temperature. DFT can also misrank two forms, as r²SCAN puts rutile above anatase, and hcp Co above bcc.", "r²SCAN can make the volume of a compound of divalent Eu 5% too small."], "caution": "Some of these results are doubtful; see the notes after them.", "structure": {"cell": {"a": 4.874, "c": 8.095}, "sites": [["Eu", "2a", 0, 0, 0], ["Ag", "2c", "1/3", "2/3", 0.25], ["Bi", "2d", "1/3", "2/3", 0.75]], "relaxed_in": "r²SCAN+rVV10", "starting_structure": "a measured one from the Crystallography Open Database"}, "values": {"curie_temperature_K": null, "mean_field_temperature_K": null, "curie_weiss_temperature_K": -14, "model_keeps_the_order": false, "magnon_bandwidth_meV": null, "mean_spins_with_what_they_induce_μB": {"Eu": 7.01}, "chief_couplings": [{"pair": "Eu–Eu", "distance_Å": 4.05, "neighbours": 2, "J_meV": 0.73}, {"pair": "Eu–Eu", "distance_Å": 4.87, "neighbours": 6, "J_meV": 0.1}, {"pair": "Eu–Eu", "distance_Å": 6.34, "neighbours": 12, "J_meV": -0.34}, {"pair": "Eu–Eu", "distance_Å": 8.44, "neighbours": 6, "J_meV": -0.14}, {"pair": "Eu–Eu", "distance_Å": 9.45, "neighbours": 12, "J_meV": -0.03}, {"pair": "Eu–Eu", "distance_Å": 11.7, "neighbours": 6, "J_meV": -0.11}, {"pair": "Eu–Eu", "distance_Å": 11.7, "neighbours": 6, "J_meV": 0.0}]}, "ground_state": {"method": "r²SCAN+rVV10", "program": "dft", "energy_above_hull_meV_per_atom": 16, "magnetic_order": "ferromagnetic"}, "notes_on_the_results": {"notes": ["Europium's couplings are weak, so they can be sensitive to the PAW data, to the U, and to the orbitals on which that acts, which here are orthogonalised pseudo-atomic ones.", "In this calculation it is a metal.", "All of one atom's couplings add up to: Eu −3.72 meV. The model fades them out between 12 and 24 Å, and each sum is of the faded ones, though the chief couplings are given whole.", "Cooled in UppASD, the model ends in another collinear order, 3.5 meV per spin below this order. In that state the Eu–Eu pairs at 6.34 Å that are parallel in this order have a mean cosine of −0.33, and the Eu–Eu pairs at 8.44 Å that are parallel in this order have a mean cosine of −0.33.", "In a classical Monte Carlo (UppASD) the cooled state orders at 8.8 K, against 13 K in mean field. Since that state isn't the collinear order that was calculated, neither of its temperatures is given as a value. Couplings from small turns may not hold so far from the calculated order, so they suggest only that turning some spins would lower it.", "The response is on a k-mesh of 600 points, with a smearing of 0.1 eV.", "A metal's distant couplings converge slowly. In our test on 142 metals of up to 16 atoms, by the force theorem, a k-mesh 1.5 times as fine, with the couplings faded out by 36 Å, changed the mean-field temperature by a median 1%. It changed those stiffnesses and magnon speeds that we would give as values by a median 3%, and one in ten by over 14%, and it reversed the order's stability against small turns in 9 of the metals.", "The remaining notes are on the crystal's structure and ground state.", "The crystal lies 16 meV per atom above another structure of this formula, one built by analogy with a form of CaAgBi, in space group P6_3mc.", "r²SCAN puts europium's filled 4f states too high, which often closes a gap, and then makes its magnetic order unreliable. In that functional the crystal's electrons nearly fill whole bands, so the real one may well be a semiconductor.", "r²SCAN+rVV10 can choose the wrong magnetic order in a metal."]}, "run_times": {"this_property": ["r²SCAN+U single point (6 atoms, 144 k-points, spin-polarised, light settings): 14 s on 4 vCPUs (AMD EPYC).", "r²SCAN+U single point with exchange couplings (6 atoms, 600 k-points, spin-polarised): 6.1 min on 16 vCPUs (Intel Xeon).", "UppASD, classical Heisenberg Monte Carlo temperature scan with the model's ground state (2 spins and 718 couplings per cell, supercells of some thousands of spins): 8.5 min on 2 vCPUs (AMD EPYC).", "Together these used 1.9 vCPU-hours."]}}